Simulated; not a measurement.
{"formula": "Ca2Ir3Si5", "space_group": "C2/c", "property": "Mössbauer parameters", "of": {"nucleus": "193Ir"}, "method": {"name": "r²SCAN", "program": "dft", "known_error": "These runs use's own PAW data, which differ from the ground state's."}, "notes": ["Spin–orbit coupling is left out, which can move the gradients at and beside Ir. In our tests it moved some heavy elements' by next to nothing, and Bi's in Bi₂Se₃ by over half.", "Where the asymmetry is near 1, the signs and Vzz's axis say little."], "values": {"sites": {"Ir1": {"isomer_shift_mm_per_s": -0.03, "quadrupole_splitting_mm_per_s": 2.41, "Vzz_1e21_V_per_m2": 13.8, "asymmetry": 0.94, "Vzz_axis": "along b (towards a neighbouring Si)"}, "Ir2": {"isomer_shift_mm_per_s": 0.72, "quadrupole_splitting_mm_per_s": -1.55, "Vzz_1e21_V_per_m2": -9.86, "asymmetry": 0.31, "Vzz_axis": "at 57° to its shortest bond (to Si)"}}, "mean_isomer_shift_mm_per_s": 0.47}, "structure": {"cell": {"a": 11.072, "b": 11.917, "c": 5.697, "beta": 118.36}, "sites": [["Ca", "8f", 0.2324, 0.1342, 0.2415], ["Ir", "4e", 0, 0.504, 0.25], ["Ir", "8f", 0.101, 0.1408, 0.6275], ["Si", "4e", 0, 0.0106, 0.25], ["Si", "4e", 0, 0.2747, 0.25], ["Si", "4e", 0, 0.7103, 0.25], ["Si", "8f", 0.1628, 0.3983, 0.1654]], "relaxed_in": "r²SCAN", "starting_structure": "a calculated one from the Alexandria database"}, "ground_state": {"method": "r²SCAN", "program": "dft", "energy_above_hull_meV_per_atom": 0, "magnetic_order": "none"}, "notes_on_the_results": {"notes": ["The parameters are for atoms at rest. Velocities are for the γ ray of 73 keV. The splitting has the sign of eQVzz, for the ground level's tabulated quadrupole moment Q of +751 mb (Stone, IAEA, INDC(NDS)-0833, 2021). A site's number counts its element's sites in the structure's order.", "By Löwdin's projections in the DFT code, Ir1's d orbitals hold 8.07 electrons, and dxy + dx²−y² − (dxz + dyz)/2 − dz² is +0.08, with z along the axis of Vzz; Ir2's d orbitals hold 8.15 electrons, and dxy + dx²−y² − (dxz + dyz)/2 − dz² is +0.13, with z along the axis of Vzz. These counts move charge from anions to cations, so they compare only between sites with like neighbours, and to about 0.03 electron. A positive imbalance makes Vzz more positive, but uneven p orbitals, which aren't counted, often outweigh it.", "The isomer shift is against Ir metal, from the density at the nucleus by a straight line that is fitted to the measured shifts of 7 sites. So few sites make the known error itself unsure, and five of them are complex ions, which we calculated in salts of our own choice."]}, "run_times": {"this_property": ["r²SCAN single point with electric field gradients (20 atoms, 576 k-points): 62 s on 16 vCPUs (Intel Xeon).", "r²SCAN single point with electric field gradients on a coarser k-mesh as a check (20 atoms, 288 k-points): 67 s on 4 vCPUs (Intel Xeon).", "r²SCAN single point (20 atoms, 288 k-points): 25 s on 16 vCPUs (AMD EPYC).", "Together these used 28 vCPU-minutes."]}}